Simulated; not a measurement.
{"subject": "A step of wet etching: the Ge–Si bond of GeH(SiH₃)(OH)–SiH₃, attacked in water by H₂SO₅, as an oxidant, with 3 further water molecules", "context": "The cluster is a free molecule that stands for one site of SiGe, with no lattice to hold it. The etchant is met in sulfuric acid with H₂O₂. Clusters and etchants are crossed systematically, so this needn't be a workable etch, and one step's rate isn't a film's etch rate.", "cluster_smiles": "[OH][GeH:1]([SiH3])[SiH3:2]", "etchant_smiles": "[OH:3][O:4]S(O)(=O)=O", "numbered_atoms": "1 is the centre, 2 leaves it, and 3 or an atom like it attacks, and parts from 4. Protons on N, O, S and halogens are free to move, so the names are of the starting forms.", "total_charge": 0, "method": {"search": "A learned potential (OrbMol-v2), with a correction for the solvent that we fitted to DFT, searched at random for the complexes, intermediates and saddles, with protons passing directly or by way of the other molecules. It kept only paths on which the named etchant breaks the named bond, though a water may bind the centre too, and which leave the cluster's other bonds whole. So an attack by another of the molecules, on another bond or on a capping group may be faster. Most of that search ran on a quicker network that we taught to copy the potential, which then refined the lowest. All structures are closed shells, so no path by way of radicals, or of the solid's own electrons and holes, was searched.", "structures_and_vibrations": "B3LYP-D4 in PySCF, in a C-PCM continuum of water with SMD's radii (but at least 2 Å for metals), then converged the lowest candidates, followed each saddle downhill to both its ends by relaxations in short steps, and gave the vibrations, by differences of its forces. Its basis is def2-SVP on H to F, and def2-TZVP on heavier atoms without the main groups' f functions, with diffuse functions on N, chalcogens and halogens. Every structure, vibration and energy here is from DFT or beyond. ", "energies": "Final energies are single points by PySCF, in the def2-TZVPD basis with density fitting, in SMD's continuum of water at 25 °C, with SMD18's radii for Br and I and at least 2 Å for each metal. Elements past Kr have def2's scalar-relativistic core potentials, and there is no other relativity, no spin–orbit coupling and no counterpoise correction. The second continuum is C-PCM, with 1.2 times the van der Waals radii (1.32 Å for H, and at least 2.4 Å for metals) and no surface tensions. The values in a vacuum are on the same structures. There most ions with two or more negative charges don't bind their last electrons, which only the basis holds in. CCSD(T) is a composite estimate of its basis limit in a vacuum, with ωB97M-V's solvation energy added: Hartree–Fock in quadruple zeta, MP2's correlation extrapolated from triple and quadruple zeta (both by PySCF), and Psi4's DLPNO-CCSD(T) less its local MP2 in triple zeta, with its normal cut-offs, but for a tight one on pairs and looser ones on triples. The bases are jun-cc-pV(n+d)Z for H, B to F and Al to Cl, cc-pwCVnZ for the d block, and aug-cc-pwCVnZ less its highest diffuse shell for the heavier p block, with core potentials from Cu on. The d block's outer cores and the heavier p block's d shells are correlated, and other cores are frozen. On 14 small reactions of ours, the local approximation was 0.014 eV (0.6% of their mean size) from canonical CCSD(T) on average, and at most 0.04 eV (3%), and bound every complex a little too weakly. ωB97M-V was repeated in def2-QZVPPD, as a check of the basis. Psi4 repeated ωB97M-V as a second code, with PCMSolver's IEF-PCM on the same spheres, in the median of five tilings. It began from PySCF's orbitals in a small basis, and took from PySCF SMD's surface tensions and any core potentials' integrals.", "charges_and_bond_orders": "Charges, Wiberg's bond orders (both in intrinsic atomic orbitals) and frontier levels are ωB97M-V's in SMD. Atoms are numbered by their lines in that point's own structure, and angles are in degrees.", "free_energies": "A free energy adds to each method's energy the zero-point and thermal terms of a rigid rotor and harmonic oscillator, with Grimme's free-rotor entropy for soft modes, at 1 mol/L. Each state is the lowest arrangement that was found for it, with no symmetry number or entropy of conformers, so values are for one bond. Changes of conformer and of hydrogen bonds, the moves of protons away from an intermediate's centre or within the reactants' and products' complexes, and a metal's uptake of water are all taken to be fast.", "barriers_and_rates": "The barrier is the largest rise in free energy along the path, from the separate reactants, their complex, or any intermediate that is reached before that rise's top. B3LYP-D4, with estimated thermal terms, judges which minima off the path are so reached. But where such a minimum seemed deep enough to raise the barrier, and its way in lay within about 30 kJ/mol of that top, ωB97M-V at 25 °C settles it for all methods. Every method's barrier is along the path that is lowest by ωB97M-V, which needn't be its own lowest. Rates are Eyring's, with no tunnelling or recrossing. The continuum is that of pure water at 25 °C at every temperature, which is a rough stand-in for a hot or concentrated bath, and its own entropy is counted in the energy. Bringing molecules together costs a gas's entropy here, so a barrier from the separate reactants probably grows too fast with temperature, by roughly 15 kJ/mol in 100 K, and these rates give no reliable activation energy."}, "known_errors": "These calculations missed their check against measurements, in every method. On 31 measured rates of molecules in water, ωB97M-V's barriers are 13 kJ/mol (17%) off on average, which is over a hundredfold in rate. It orders 49 of 53 clearly different pairs of molecules' rates rightly, but its differences are about as far off as the measured ones are large. Against 19 etch rates of Si, Ge and their compounds, each taken as one site's barrier, it's 27 kJ/mol (30%) off, and orders only 16 of 21 clear pairs rightly, so it doesn't predict selectivities. Its 22 activation energies are 30 kJ/mol (51%) too low on average. No molecule tested an oxidation, fluoride's attack on Si, or any bond of Si or Ge but Si–O, and nothing tested HfO₂, ZrO₂, a low-k film or any III–V compound but AlN. For bonds of Ge, ωB97M-V rightly makes SiGe slower than Si in TMAH, but with a barrier 40 kJ/mol (46%) too high. That of Ge in H₂O₂ is 57 (83%) too high, which wrongly makes it slower than Si there, though it really etches far faster. In our oxidations by peroxides, ωB97M-V is on average 14 kJ/mol (about 12% of the barrier) above CCSD(T) at 100 highest saddles whose O–O is over 1.7 Å, by up to 49, but on average level with it at 292 shorter ones. So a barrier with a long O–O is probably too high, and its choice between two mechanisms with unlike O–O lengths is unreliable. The products' complex is the lowest oxidised form that was found, which may lie further steps beyond the last saddle. In our own tests, three new searches in place of the one, with an earlier and less thorough way of following them up, moved 102 barriers by 4 kJ/mol (6%) on average, 13 of them by over 10, and by at most 26. Converging and vibrating the structures again in a triple-zeta basis on every atom moved 21 smaller cases' barriers by 1.2 kJ/mol (1.4%) on average, and by at most 4. The forces leave out the grid's response. Adding it, on a finer grid, moved 34 structures' free energies by 0.3 kJ/mol on average (0.4% of a typical barrier), and by at most 3.", "separate_reactants": {"about": "The zero of every level is the cluster alone at 1 mol/L, and the etchant together with its waters at 1 mol/L, each in the continuum. That leaves out the coming together of HSO₅⁻ and H₃O⁺ from a dilute bath, whose free energy is +20 kJ/mol by ωB97M-V at 1 mol/L, from three waters round each.", "cluster": {"centre": "Ge2", "centre's_charge": 0.5, "centre's_neighbours": [{"atoms": "Ge2–Si4", "group": "SiH₃, which leaves", "length_ang": 2.402, "bond_order": 0.96, "charge": 0.42}, {"atoms": "Ge2–O1", "group": "OH", "length_ang": 1.845, "bond_order": 0.73, "charge": -0.89, "hydrogen_bonds_accepted": 0, "angle_from_the_leaving_atom": 108}, {"atoms": "Ge2–Si3", "group": "SiH₃", "length_ang": 2.402, "bond_order": 0.96, "charge": 0.42, "angle_from_the_leaving_atom": 115}, {"atoms": "Ge2–H6", "group": "H", "length_ang": 1.542, "bond_order": 0.95, "charge": -0.08, "angle_from_the_leaving_atom": 112}], "highest_filled_eV": -9.269, "lowest_empty_eV": 0.856}, "etchant_with_its_waters": {"molecules": "HSO₅⁻ + H₃O⁺ + 2 H₂O", "highest_filled_eV": -10.793}}, "mechanism": "oxidation in one step", "lowest_path_found": [{"point": "the reactants' complex", "molecules": "HSO₅⁻ + GeSi₂H₉O⁺ + 3 H₂O", "free_energy_at_25_C_kJ_per_mol": {"ωB97M-V": 7.4, "PBE0-D3(BJ)": 8.4, "r²SCAN-D4": 11.2, "LC-ωPBE-D3(BJ)": 7.7, "ωB97M-V in C-PCM": -0.6}, "energy_without_thermal_terms_by_ωB97M-V_kJ_per_mol": -49.6, "centre": "Ge2", "centre's_charge": 0.45, "centre's_neighbours": [{"atoms": "Ge2–Si4", "group": "SiH₃, which leaves", "length_ang": 2.403, "bond_order": 0.97, "charge": 0.46}, {"atoms": "Ge2–O1", "group": "OH₂", "length_ang": 1.93, "bond_order": 0.58, "charge": -0.68, "hydrogen_bonds_accepted": 0, "angle_from_the_leaving_atom": 107}, {"atoms": "Ge2–Si3", "group": "SiH₃", "length_ang": 2.403, "bond_order": 0.97, "charge": 0.47, "angle_from_the_leaving_atom": 122}, {"atoms": "Ge2–H15", "group": "H", "length_ang": 1.541, "bond_order": 0.95, "charge": -0.06, "angle_from_the_leaving_atom": 111}]}, {"point": "saddle 1", "what": "Between the two ends of its descents, Ge2–O5 forms, Si4–O5 forms, Ge2–Si4 breaks, O5–O6 breaks, H14 moves from O1 to O10, H22 moves from O5 to O12 and H26 moves from O12 to O11.", "unstable_mode_per_cm": "287i", "that_mode_mostly_changes": ["O5–O6", "Ge2–O5", "Si4–O5", "O11–H26"], "free_energy_at_25_C_kJ_per_mol": {"ωB97M-V": 80.7, "PBE0-D3(BJ)": 73.2, "r²SCAN-D4": 55.1, "LC-ωPBE-D3(BJ)": 95.8, "ωB97M-V in C-PCM": 85.7}, "energy_without_thermal_terms_by_ωB97M-V_kJ_per_mol": 29.9, "centre": "Ge2", "centre's_charge": 0.39, "centre's_neighbours": [{"atoms": "Ge2–Si4", "group": "SiH₃(O), which leaves", "length_ang": 2.497, "bond_order": 0.74, "charge": 0.67}, {"atoms": "Ge2–O1", "group": "OH₂", "length_ang": 1.985, "bond_order": 0.51, "charge": -0.66, "hydrogen_bonds_accepted": 0, "angle_from_the_leaving_atom": 114}, {"atoms": "Ge2–Si3", "group": "SiH₃", "length_ang": 2.408, "bond_order": 0.97, "charge": 0.44, "angle_from_the_leaving_atom": 113}, {"atoms": "Ge2–O5", "group": "O(O)(Si)", "length_ang": 2.58, "bond_order": 0.14, "charge": -0.54, "hydrogen_bonds_accepted": 1, "angle_from_the_leaving_atom": 43}, {"atoms": "Ge2–H15", "group": "H", "length_ang": 1.548, "bond_order": 0.96, "charge": -0.07, "angle_from_the_leaving_atom": 120}], "other_changing_bonds": [{"atoms": "Si4–O5", "length_ang": 1.864, "bond_order": 0.39}, {"atoms": "O5–O6", "length_ang": 1.549, "bond_order": 0.84}, {"atoms": "O11–H26", "length_ang": 1.311, "bond_order": 0.33}, {"atoms": "O12–H22", "length_ang": 1.021, "bond_order": 0.67}, {"atoms": "O12–H26", "length_ang": 1.126, "bond_order": 0.5}], "other_imaginary_modes_counted_as_real_per_cm": ["17i"]}, {"point": "the products' complex", "molecules": "GeSi₂H₈O₂ + HSO₄⁻ + H₃O⁺ + 2 H₂O", "free_energy_at_25_C_kJ_per_mol": {"ωB97M-V": -447.5, "PBE0-D3(BJ)": -435.3, "r²SCAN-D4": -435.5, "LC-ωPBE-D3(BJ)": -448.4, "ωB97M-V in C-PCM": -447.3}, "energy_without_thermal_terms_by_ωB97M-V_kJ_per_mol": -510.4, "centre": "Ge2", "centre's_charge": 1.0, "centre's_neighbours": [{"atoms": "Ge2–Si4", "group": "SiH₃(O), which leaves", "length_ang": 3.181, "bond_order": 0, "charge": 1.02}, {"atoms": "Ge2–O1", "group": "OH", "length_ang": 1.81, "bond_order": 0.76, "charge": -0.82, "hydrogen_bonds_accepted": 1}, {"atoms": "Ge2–Si3", "group": "SiH₃", "length_ang": 2.394, "bond_order": 0.94, "charge": 0.45}, {"atoms": "Ge2–O5", "group": "O(Si)", "length_ang": 1.842, "bond_order": 0.66, "charge": -0.95, "hydrogen_bonds_accepted": 1}, {"atoms": "Ge2–H15", "group": "H", "length_ang": 1.535, "bond_order": 0.92, "charge": -0.08}]}], "barrier": {"at_25_C_kJ_per_mol": {"ωB97M-V": 80.7, "PBE0-D3(BJ)": 73.2, "r²SCAN-D4": 55.1, "LC-ωPBE-D3(BJ)": 95.8, "ωB97M-V in C-PCM": 86.3}, "range_over_the_methods_kJ_per_mol": 40.7, "that_range_as_percent_of_ωB97M-V's_barrier": 50, "by_ωB97M-V_it_runs": "from the separate reactants to saddle 1", "its_parts_by_ωB97M-V_kJ_per_mol": {"energy_in_a_vacuum": 43.5, "the_continuum": -13.5, "zero_point_energy": -2.0, "thermal_enthalpy": 0.0, "minus_T_times_entropy": 52.7}, "the_same_rise_by_the_structures'_B3LYP-D4_kJ_per_mol": 66.3, "the_same_rise_in_repeats_kJ_per_mol": {"ωB97M-V/def2-QZVPPD": 83.4, "ωB97M-V by Psi4": 80.1}}, "rates": [{"celsius": 25, "barrier_by_ωB97M-V_kJ_per_mol": 80.7, "log10_of_the_rate_per_second_with_1_mol_per_L_of_etchant_with_its_parts_together": {"ωB97M-V": -1.3, "PBE0-D3(BJ)": 0.0, "r²SCAN-D4": 3.1, "LC-ωPBE-D3(BJ)": -4.0, "ωB97M-V in C-PCM": -2.3}}, {"celsius": 80, "barrier_by_ωB97M-V_kJ_per_mol": 91.1, "log10_of_the_rate_per_second_with_1_mol_per_L_of_etchant_with_its_parts_together": {"ωB97M-V": -0.6, "PBE0-D3(BJ)": 0.5, "r²SCAN-D4": 3.2, "LC-ωPBE-D3(BJ)": -2.8, "ωB97M-V in C-PCM": -1.3}}, {"celsius": 130, "barrier_by_ωB97M-V_kJ_per_mol": 100.6, "log10_of_the_rate_per_second_with_1_mol_per_L_of_etchant_with_its_parts_together": {"ωB97M-V": -0.1, "PBE0-D3(BJ)": 0.9, "r²SCAN-D4": 3.2, "LC-ωPBE-D3(BJ)": -2.1, "ωB97M-V in C-PCM": -0.8}}], "another_path": {"mechanism": "oxidation in several steps", "points": ["the reactants' complex", {"point": "saddle 2", "what": "Between the two ends of its descents, Si4–O5 forms and H22 moves from O5 to O12.", "unstable_mode_per_cm": "78i", "that_mode_mostly_changes": ["Si4–O5", "O5–H22"], "free_energy_at_25_C_kJ_per_mol": {"ωB97M-V": 70.2, "PBE0-D3(BJ)": 70.0, "r²SCAN-D4": 68.4, "LC-ωPBE-D3(BJ)": 72.6, "ωB97M-V in C-PCM": 72.0}, "energy_without_thermal_terms_by_ωB97M-V_kJ_per_mol": 9.5, "centre": "Ge2", "centre's_charge": 0.43, "centre's_neighbours": [{"atoms": "Ge2–Si4", "group": "SiH₃(O), which leaves", "length_ang": 2.398, "bond_order": 0.94, "charge": 0.52}, {"atoms": "Ge2–O1", "group": "OH₂", "length_ang": 1.949, "bond_order": 0.55, "charge": -0.66, "hydrogen_bonds_accepted": 0, "angle_from_the_leaving_atom": 112}, {"atoms": "Ge2–Si3", "group": "SiH₃", "length_ang": 2.402, "bond_order": 0.98, "charge": 0.46, "angle_from_the_leaving_atom": 120}, {"atoms": "Ge2–H15", "group": "H", "length_ang": 1.542, "bond_order": 0.96, "charge": -0.06, "angle_from_the_leaving_atom": 113}], "other_changing_bonds": [{"atoms": "Si4–O5", "length_ang": 2.279, "bond_order": 0.17}, {"atoms": "O5–H22", "length_ang": 1.418, "bond_order": 0.26}, {"atoms": "O12–H22", "length_ang": 1.071, "bond_order": 0.57}]}, {"point": "intermediate 1", "what": "an intermediate with the bond whole", "molecules": "GeSi₂H₉SO₆⁻ + H₃O⁺ + 2 H₂O", "free_energy_at_25_C_kJ_per_mol": {"ωB97M-V": 68.0, "PBE0-D3(BJ)": 67.1, "r²SCAN-D4": 64.5, "LC-ωPBE-D3(BJ)": 72.0, "ωB97M-V in C-PCM": 70.1}, "energy_without_thermal_terms_by_ωB97M-V_kJ_per_mol": 6.1, "centre": "Ge2", "centre's_charge": 0.4, "centre's_neighbours": [{"atoms": "Ge2–Si4", "group": "SiH₃(O), which leaves", "length_ang": 2.405, "bond_order": 0.92, "charge": 0.57}, {"atoms": "Ge2–O1", "group": "OH₂", "length_ang": 1.964, "bond_order": 0.54, "charge": -0.67, "hydrogen_bonds_accepted": 0, "angle_from_the_leaving_atom": 112}, {"atoms": "Ge2–Si3", "group": "SiH₃", "length_ang": 2.402, "bond_order": 0.98, "charge": 0.45, "angle_from_the_leaving_atom": 120}, {"atoms": "Ge2–H15", "group": "H", "length_ang": 1.544, "bond_order": 0.96, "charge": -0.06, "angle_from_the_leaving_atom": 114}]}, {"point": "saddle 3", "what": "Between the two ends of its descents, Ge2–O5 forms, Ge2–Si4 breaks, O5–O6 breaks and H14 moves from O1 to O10.", "unstable_mode_per_cm": "178i", "that_mode_mostly_changes": ["Ge2–O5", "O5–O6", "Si4–O5"], "free_energy_at_25_C_kJ_per_mol": {"ωB97M-V": 83.2, "PBE0-D3(BJ)": 78.4, "r²SCAN-D4": 64.3, "LC-ωPBE-D3(BJ)": 98.7, "ωB97M-V in C-PCM": 91.4}, "energy_without_thermal_terms_by_ωB97M-V_kJ_per_mol": 22.2, "centre": "Ge2", "centre's_charge": 0.37, "centre's_neighbours": [{"atoms": "Ge2–Si4", "group": "SiH₃(O), which leaves", "length_ang": 2.488, "bond_order": 0.75, "charge": 0.68}, {"atoms": "Ge2–O1", "group": "OH₂", "length_ang": 1.996, "bond_order": 0.51, "charge": -0.65, "hydrogen_bonds_accepted": 0, "angle_from_the_leaving_atom": 113}, {"atoms": "Ge2–Si3", "group": "SiH₃", "length_ang": 2.41, "bond_order": 0.98, "charge": 0.43, "angle_from_the_leaving_atom": 123}, {"atoms": "Ge2–O5", "group": "O(O)(Si)", "length_ang": 2.601, "bond_order": 0.13, "charge": -0.55, "hydrogen_bonds_accepted": 1, "angle_from_the_leaving_atom": 43}, {"atoms": "Ge2–H15", "group": "H", "length_ang": 1.551, "bond_order": 0.94, "charge": -0.08, "angle_from_the_leaving_atom": 109}], "other_changing_bonds": [{"atoms": "Si4–O5", "length_ang": 1.854, "bond_order": 0.4}, {"atoms": "O5–O6", "length_ang": 1.53, "bond_order": 0.86}]}, "the products' complex"], "barrier_at_25_C_kJ_per_mol": {"ωB97M-V": 83.2, "PBE0-D3(BJ)": 78.4, "r²SCAN-D4": 68.4, "LC-ωPBE-D3(BJ)": 98.7, "ωB97M-V in C-PCM": 92.1}}, "net_reaction": {"about": "That bond's reaction with the neutral reagent, between separate molecules in the continuum with no explicit water, each at 1 mol/L but for water, which is pure. The path's own products may differ from these, as by taking up water. Against eight measured equilibria, ωB97M-V's net reactions are 28 kJ/mol (109%) too favourable for the four in which HF replaces a borate's OH, and 6 (47%) off on average for the rest.", "smiles": "O=S(=O)(O)OO + [OH][GeH]([SiH3])[SiH3] >> O=S(=O)(O)O + [OH][GeH]([SiH3])[O][SiH3]", "free_energy_at_25_C_kJ_per_mol": {"ωB97M-V": -469.3, "PBE0-D3(BJ)": -447.3, "r²SCAN-D4": -452.0, "LC-ωPBE-D3(BJ)": -466.6, "CCSD(T)": -474.1, "ωB97M-V in C-PCM": -467.7}, "energy_without_thermal_terms_by_ωB97M-V_kJ_per_mol": -474.3}, "other_saddles_or_held_points": {"about": "These are the structures' own B3LYP-D4 energies, with no thermal terms, above the reactants' complex. None is on the paths above.", "list": [{"between": ["the reactants' complex", "an intermediate with the bond whole"], "is_a_saddle": true, "energy_kJ_per_mol": 92.1, "changing_bonds_ang": ["Si–O 1.88", "O–H 2.61"]}]}, "starts_in_the_search": 8594, "series": ["Ge(SiH₃)–SiH₃, with H or OH on the centre, in which what changes is the number of OH groups on the centre", "GeH(SiH₃)(OH)–SiH₃ with each etchant"], "structures_ang": {"the separate cluster": ["O -0.062 -1.923 1.148", "Ge 0.509 -0.267 0.570", "Si -1.205 1.333 1.089", "Si 1.058 -0.444 -1.761", "H -0.868 -2.200 0.685", "H 1.766 -0.060 1.440", "H -2.443 0.994 0.341", "H -0.759 2.695 0.695", "H -1.500 1.316 2.546", "H -0.163 -0.792 -2.533", "H 1.589 0.853 -2.253", "H 2.079 -1.503 -1.968"], "the reactants' complex": ["O -1.233 -0.037 -0.954", "Ge -0.082 -0.263 -2.487", "Si 0.328 1.996 -3.197", "Si 1.710 -1.717 -1.816", "O 1.431 -0.591 1.330", "O 1.665 0.697 1.928", "S 1.098 1.897 0.936", "O 1.458 3.053 1.719", "O -0.354 1.666 0.843", "O 1.758 1.733 -0.339", "O -1.851 -2.159 0.279", "O -0.721 -1.434 2.633", "O -1.945 0.926 3.024", "H -1.493 -0.920 -0.464", "H -1.092 -1.006 -3.383", "H -0.278 2.163 -4.543", "H 1.785 2.243 -3.282", "H -0.320 2.925 -2.244", "H 2.885 -0.957 -1.339", "H 1.216 -2.650 -0.775", "H 2.081 -2.488 -3.031", "H 0.640 -0.923 1.854", "H -1.465 -2.018 1.181", "H -0.909 0.610 -0.259", "H -1.361 -2.908 -0.096", "H -1.206 -0.614 2.922", "H -0.607 -1.987 3.421", "H -1.720 1.417 3.829", "H -1.418 1.346 2.311"], "saddle 1": ["O 1.219 -0.475 -0.416", "Ge 1.066 1.424 0.141", "Si 3.366 1.746 0.781", "Si -0.543 1.816 2.009", "O -1.080 0.313 1.046", "O -2.093 -0.709 1.621", "S -1.284 -2.110 1.772", "O -0.343 -1.960 2.864", "O -2.372 -3.039 2.007", "O -0.598 -2.317 0.482", "O -1.549 -1.706 -2.018", "O -2.284 0.478 -1.235", "O 0.923 -0.948 -2.990", "H 0.534 -1.077 -0.014", "H 0.809 2.035 -1.258", "H 4.269 1.244 -0.287", "H 3.623 3.191 1.004", "H 3.633 1.002 2.037", "H -0.208 1.083 3.258", "H -1.914 2.404 2.007", "H 0.228 3.117 2.260", "H -1.839 0.510 -0.316", "H -0.700 -1.526 -2.489", "H 1.176 -0.624 -1.411", "H -1.276 -2.095 -1.152", "H -1.994 -0.529 -1.649", "H -3.246 0.502 -1.097", "H 1.539 -1.583 -3.389", "H 0.938 -0.168 -3.569"], "the products' complex": ["O 1.542 -0.729 -0.185", "Ge 1.709 1.063 -0.384", "Si 1.158 1.838 -2.581", "Si 0.575 2.550 2.190", "O 0.420 1.721 0.757", "O -1.571 -1.421 2.107", "S -0.547 -2.483 2.076", "O 0.861 -1.757 2.093", "O -0.552 -3.285 3.282", "O -0.612 -3.261 0.836", "O -2.242 -0.419 -1.856", "O -1.884 0.527 0.452", "O -0.215 -2.174 -1.654", "H 0.970 -1.175 -0.859", "H 3.044 1.409 0.289", "H 1.912 1.037 -3.573", "H -0.302 1.683 -2.776", "H 1.546 3.267 -2.654", "H 1.655 1.950 3.010", "H -0.724 2.446 2.892", "H 0.897 3.974 1.927", "H -1.010 1.031 0.498", "H -2.066 0.235 -2.551", "H 1.102 -1.328 1.197", "H -1.514 -1.090 -1.925", "H -2.028 0.170 -0.520", "H -1.771 -0.273 1.070", "H 0.064 -2.819 -2.322", "H -0.416 -2.688 -0.836"], "saddle 2": ["O 0.968 0.102 1.348", "Ge -0.499 1.265 1.893", "Si -1.651 -0.163 3.442", "Si -1.687 2.181 0.021", "O -1.167 0.266 -1.101", "O -1.761 -0.858 -0.395", "S -0.958 -2.261 -0.587", "O -1.802 -3.158 0.170", "O 0.373 -2.041 -0.007", "O -0.889 -2.536 -2.016", "O 1.462 -1.841 -3.308", "O 1.069 0.420 -2.152", "O 2.752 1.201 -0.230", "H 1.681 0.563 0.806", "H 0.380 2.308 2.612", "H -0.836 -0.377 4.664", "H -1.926 -1.464 2.787", "H -2.929 0.499 3.803", "H -3.047 1.641 -0.195", "H -2.002 3.489 0.725", "H -0.900 2.654 -1.143", "H 0.147 0.248 -1.635", "H 0.666 -2.260 -2.909", "H 0.720 -0.734 0.843", "H 2.216 -2.359 -2.983", "H 1.341 -0.452 -2.612", "H 1.764 0.682 -1.484", "H 2.870 2.164 -0.171", "H 3.645 0.820 -0.185"], "intermediate 1": ["O 0.871 0.030 1.489", "Ge -0.713 1.112 1.913", "Si -1.769 -0.363 3.487", "Si -1.881 1.819 -0.065", "O -1.129 0.237 -1.105", "O -1.702 -0.993 -0.577", "S -0.753 -2.302 -0.795", "O -1.588 -3.325 -0.207", "O 0.489 -2.029 -0.066", "O -0.522 -2.437 -2.227", "O 1.915 -1.497 -3.154", "O 1.237 0.662 -2.000", "O 2.708 1.318 0.095", "H 1.597 0.549 1.029", "H 0.055 2.244 2.628", "H -2.015 -1.667 2.821", "H -3.064 0.234 3.898", "H -0.914 -0.571 4.683", "H -3.211 1.205 -0.313", "H -2.378 3.062 0.695", "H -1.132 2.529 -1.140", "H 0.327 0.404 -1.597", "H 1.938 -1.432 -4.122", "H 0.699 -0.777 0.914", "H 1.083 -1.979 -2.939", "H 1.600 -0.171 -2.498", "H 1.854 0.901 -1.244", "H 2.790 2.275 0.245", "H 3.610 0.961 0.152"], "saddle 3": ["O 1.592 -0.526 -0.047", "Ge 1.421 1.405 0.429", "Si 1.248 2.482 -1.720", "Si -0.185 1.811 2.285", "O -0.700 0.261 1.408", "O -1.703 -0.706 2.040", "S -0.917 -2.112 2.249", "O 0.037 -1.935 3.323", "O -2.015 -3.017 2.522", "O -0.237 -2.377 0.961", "O -1.177 -1.923 -1.452", "O -2.054 0.355 -0.929", "O 1.170 -1.351 -2.547", "H 0.918 -1.093 0.413", "H 2.869 1.558 0.964", "H 2.520 2.403 -2.484", "H 0.162 1.850 -2.509", "H 0.914 3.907 -1.469", "H 0.080 1.157 3.595", "H -1.536 2.435 2.189", "H 0.607 3.111 2.503", "H -1.595 0.451 -0.052", "H -0.325 -1.767 -1.962", "H 1.532 -0.776 -1.014", "H -0.888 -2.210 -0.531", "H -1.611 -0.969 -1.299", "H -3.004 0.374 -0.736", "H 1.728 -2.086 -2.852", "H 1.148 -0.714 -3.281"]}, "run_times": ["search by a learned potential (OrbMol-v2) plus a model of solvation (29 atoms): 747 s on 32 vCPUs (AMD EPYC).", "convergence of saddles, with the descents to their ends, by B3LYP-D4 in C-PCM water, in PySCF, 5 runs (29 atoms): 1,051 to 1,922 s each on 16 vCPUs (AMD EPYC, Intel Xeon).", "relaxation of the lowest candidates by B3LYP-D4 in C-PCM water, in PySCF, 3 runs (29 atoms): 546 to 1,377 s each on 16 vCPUs (AMD EPYC).", "vibrations by B3LYP-D4 in C-PCM water, in PySCF, 6 runs (29 atoms): 791 to 1,947 s each on 32 vCPUs (AMD EPYC, Intel Xeon).", "def2-TZVPD single points in PySCF, in four functionals in SMD water, and in ωB97M-V also in C-PCM and a vacuum, 8 runs (29 atoms): 678 to 1,358 s each on 8 vCPUs (AMD EPYC, Intel Xeon).", "search by a learned potential (OrbMol-v2) plus a model of solvation, 3 runs (12 to 17 atoms): 15 to 750 s each on 16 vCPUs (AMD EPYC).", "relaxation of the lowest candidates by B3LYP-D4 in C-PCM water, in PySCF, 4 runs (7 to 13 atoms): 48 to 219 s each on 4 vCPUs (AMD EPYC).", "vibrations by B3LYP-D4 in C-PCM water, in PySCF, 3 runs (7 to 12 atoms): 86 to 249 s each on 4 vCPUs (AMD EPYC).", "relaxation of the lowest candidates by B3LYP-D4 in C-PCM water, in PySCF (17 atoms): 199 s on 8 vCPUs (AMD EPYC).", "vibrations by B3LYP-D4 in C-PCM water, in PySCF, 2 runs (13 to 17 atoms): 101 to 281 s each on 16 vCPUs (AMD EPYC, Intel Xeon).", "search by a learned potential (OrbMol-v2) plus a model of solvation, 2 runs (7 to 8 atoms): 141 to 193 s each on 4 vCPUs (AMD EPYC).", "ωB97M-V/def2-QZVPPD single point in SMD water, in PySCF, 6 runs (29 atoms): 239 to 397 s each on 32 vCPUs (AMD EPYC).", "def2-TZVPD single points in PySCF, in four functionals in SMD water, and in ωB97M-V also in C-PCM and a vacuum, 5 runs (7 to 17 atoms): 83 to 347 s each on 4 vCPUs (AMD EPYC).", "ωB97M-V/def2-QZVPPD single point in SMD water, in PySCF (12 atoms): 87 s on 4 vCPUs (Intel Xeon).", "ωB97M-V/def2-QZVPPD single point in SMD water, in PySCF (17 atoms): 125 s on 8 vCPUs (AMD EPYC)."]}